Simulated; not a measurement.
{"formula": "PNF2", "space_group": "Cmc2_1", "property": "orbital make-up of the electronic states", "method": {"name": "r²SCAN+rVV10, with Löwdin's projections of the states", "program": "our DFT code", "known_error": "In our tests on 61 crystals, our DFT code and VASP agreed within 0.05 eV on a centre and 1 point on a share nine times in ten, but another choice of orbitals often changes a share by 10 to 60% of itself, and typically moves a centre by 0.1 eV, or by 0.3 for an early metal's d and 0.7 for a metal's p."}, "notes": ["Our DFT code projects the states on free atoms' orbitals, made orthogonal by Löwdin's method, and our own script averages over energy, so counts and shares are approximate.", "A shell's centre is the mean energy of the middle 80% of its filled states, over all its element's atoms, and its marks are the means around their 10% and 90% points. Its count includes its share of the bonds, so a formally empty shell has one too.", "What a shell has below the lowest energy that is counted, as in the 2s bands of N, O and F, is left out, so its count can be short.", "Energies are from the valence-band top, and states are counted down to −12 eV. A shell may have gaps between its marks, so its centre is a mean and needn't be a level. Weight in a distant band can pull a mark far out, and the centre too.", "The shares of the highest filled and the lowest empty state are means over any states that are degenerate with them. Those within 0.3 eV can differ, since a flatter band nearby can outweigh that state.", "The remaining notes are on the crystal's structure and ground state.", "The gap of a halide in r²SCAN+rVV10 is typically 25 to 35% too narrow, by our tests."], "caution": "Some of these results are doubtful; see the notes after them.", "values": {"filled_shells": {"P 3p": {"electrons_per_atom": 1.2, "centre_eV": -6.38, "lower_mark_eV": -9.2, "upper_mark_eV": -1.3}, "N 2p": {"electrons_per_atom": 4.5, "centre_eV": -2.52, "lower_mark_eV": -8.6, "upper_mark_eV": -0.2}, "F 2p": {"electrons_per_atom": 5.5, "centre_eV": -5.25, "lower_mark_eV": -7.8, "upper_mark_eV": -3.5}}, "shares_within_0.3_eV_of_the_valence_band_top_percent": {"N 2p": 85, "F 2p": 7, "P 3p": 1, "the rest": 7}, "shares_within_0.3_eV_of_the_conduction_band_bottom_percent": {"F 2p": 7, "P 3p": 4, "N 2p": 2, "the rest": 86}, "shares_of_the_highest_filled_state_percent": {"N 2p": 82, "F 2p": 6, "P 3p": 1, "the rest": 11}, "shares_of_the_lowest_empty_state_percent": {"F 2p": 7, "N 2p": 2, "P 3p": 2, "the rest": 89}}, "structure": {"cell": {"a": 8.373, "b": 5.143, "c": 4.907}, "sites": [["P", "4a", 0, 0.144, 0], ["N", "4a", 0, 0.0999, 0.3135], ["F", "8b", 0.1399, 0.3279, 0.9304]], "relaxed_in": "r²SCAN+rVV10", "starting_structure": "a calculated one from the Materials Project"}, "ground_state": {"method": "r²SCAN+rVV10", "program": "our DFT code", "energy_above_hull_meV_per_atom": 0, "magnetic_order": "none"}, "notes_on_the_results": {"notes": ["The rest of the states lies in shells that aren't named, such as most elements' outer s, or in no orbital, as between the atoms. At the conduction-band bottom it is so large that the named shells are a poor description."]}, "run_times": {"this_property": ["Our DFT code, r²SCAN+rVV10 single point with density of states (8 atoms, 180 k-points, 2,028-point k-mesh for the density of states): 8 s on 16 vCPUs (AMD EPYC)."]}}